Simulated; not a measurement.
{"formula": "Sr2Si5N8", "space_group": "Pmn2_1", "property": "a calculation that gave no result", "of": "relaxed structure and ground state", "method": {"name": "r²SCAN-L", "program": "VASP 6.6.1", "in_general": "The crystal is relaxed with density functional theory in VASP, a plane-wave PAW code, using r²SCAN-L, a meta-GGA functional that takes the density's Laplacian in place of the orbitals' kinetic energy, with spin. DFT starts from a learned potential's guess (PET-MAD or PET-OMat) where that lies near the starting structure, and from the starting structure too where the guess goes far. A few collinear magnetic orders are tried wherever a moment survives, and the relaxation keeps the starting symmetry unless such an order lowers it. All this is at 0 K, for perfectly ordered crystals, without zero-point energy, spin–orbit coupling, a Hubbard U or long-range dispersion forces. VASP gives the energies, forces and stresses, and our own optimiser moves the atoms and the cell, with the stress corrected for the finite cutoff. With moments it converges badly in VASP at these settings. In our tests on 16 small magnets a tenth of its runs failed, and only four crystals had a result after four or more hours on 16 CPUs. Four elements that it doesn't take here converged in it to energies that seem too low by over 0.1 eV per atom, and a compound could do the same."}, "notes": ["Its times may leave out other runs that it had begun."], "structure": {"relaxed_in": null, "starting_structure": "a calculated one from the Materials Project", "before_relaxation": {"space_group": "Pmn2_1", "cell": {"a": 5.708, "b": 6.839, "c": 9.331}, "sites": [["Sr", "2a", 0, 0.1175, 0], ["Sr", "2a", 0, 0.1288, 0.3683], ["Si", "2a", 0, 0.5801, 0.907], ["Si", "2a", 0, 0.5981, 0.4662], ["Si", "2a", 0, 0.9453, 0.6907], ["Si", "4b", 0.2483, 0.6672, 0.1852], ["N", "2a", 0, 0.4141, 0.5949], ["N", "2a", 0, 0.5747, 0.0964], ["N", "2a", 0, 0.8091, 0.8459], ["N", "2a", 0, 0.8251, 0.5301], ["N", "4b", 0.247, 0.0873, 0.6963], ["N", "4b", 0.2494, 0.5559, 0.3571]]}}, "notes_on_the_results": {"notes": ["The electrons did not reach self-consistency."]}, "run_times": {"this_calculation": ["VASP, r²SCAN-L single point, with its SCF unconverged, 2 runs (30 atoms, 18 k-points, spin-polarised, light settings): 2.6 to 2.7 h each on 4 vCPUs (AMD EPYC).", "VASP, check of an input that wasn't run, unfinished: 2 s on 4 vCPUs (AMD EPYC).", "Together these used 21 vCPU-hours."]}}